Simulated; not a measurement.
{"formula": "NbTeSe", "space_group": "P3m1", "property": "relaxed structure and formation energy", "method": {"name": "r²SCAN+rVV10", "program": "dft", "known_error": "On layered crystals in our tests, it missed measured formation enthalpies by 0.08 eV per atom and volumes by 1.9% on average. Its competing phases and elements may have used any of our builds. Put on one zero, their energies agreed within 0.13 meV per atom in nine of ten, but about one magnetic run in fifty ended in another state."}, "notes": ["A learned potential took the relaxation's first steps, and DFT finished it. No distortion of lower symmetry was looked for, except any that an order of spins or orbitals brings, so the crystal may be unstable against one.", "The values with spin–orbit coupling rest on a further run, with no atom moved. All the others leave it out.", "The hull is built from a list of measured and predicted phases of these elements, in the same method. Most of those were relaxed by a learned potential and then loosely by DFT, which in a few left the potential's cell as it was.", "In our tests the cohesive energies of 22 transition metals missed by 0.4 eV per atom on average, and a compound carries its elements' errors in proportion.", "The states at the Fermi level are averaged over about 0.1 eV.", "The formation energy is relative to bcc Nb, trigonal Te and trigonal Se.", "Our list of phases has no other structure of this formula, so none was compared."], "structure": {"cell": {"a": 3.589, "c": 6.583}, "sites": [["Nb", "1a", 0, 0, 0], ["Te", "1b", "1/3", "2/3", 0.2863], ["Se", "1c", "2/3", "1/3", 0.7605]], "relaxed_in": "r²SCAN+rVV10", "before_relaxation": {"source": "a calculated one from the Alexandria database", "space_group": "P3m1", "cell": {"a": 3.58, "c": 6.85}, "sites": [["Nb", "1a", 0, 0, 0], ["Te", "1b", "1/3", "2/3", 0.2798], ["Se", "1c", "2/3", "1/3", 0.7645]]}}, "values": {"formation_energy_eV_per_atom": -0.728, "energy_above_hull_meV_per_atom": 59, "cohesive_energy_eV_per_atom": 4.72, "band_gap_eV": 0.0, "states_at_fermi_level_per_eV_per_atom": 0.71, "unenhanced_sommerfeld_coefficient_mJ_per_K2_per_mol_of_atoms": 1.67, "density_g_per_cm3": 6.77, "volume_Å3_per_atom": 24.47, "magnetic_order": "none", "formation_energy_with_spin_orbit_eV_per_atom": -0.726, "band_gap_with_spin_orbit_eV": 0.0, "states_at_fermi_level_with_spin_orbit_per_eV_per_atom": 0.71, "dimensions_of_bonding": 2, "is_polar": true, "nearest_neighbours_Å": {"Nb–Se": 2.6, "Nb–Te": 2.8}, "neighbours": {"Nb": "3 Se at 2.60 Å and 3 Te at 2.80 Å [NbSe₃Te₃ octahedron, angles 80 to 96°]", "Te": "3 Nb at 2.80 Å", "Se": "3 Nb at 2.60 Å"}, "shortest_distances_of_other_pairs_Å": {"Nb–Nb": 3.59}, "lowest_mixture_of_other_formulas": [{"formula": "Nb5Se8", "space_group": "P6_3/mmc", "share_of_atoms": 0.542, "formation_energy_eV_per_atom": -1.054, "structure_is_by_analogy": true}, {"formula": "NbTe2", "space_group": "C2/m", "share_of_atoms": 0.25, "formation_energy_eV_per_atom": -0.547, "structure_is_from": "the Materials Project"}, {"formula": "NbTe4", "space_group": "P4/ncc", "share_of_atoms": 0.208, "formation_energy_eV_per_atom": -0.385, "structure_is_from": "the Materials Project"}], "energy_above_that_mixture_meV_per_atom": 59}, "notes_on_the_results": {"notes": ["Through its 3 Te and 3 Se, Nb shares edges with 6 Nb.", "The strongest bonds, judged by their lengths, form layers, and the shortest contact between those is Te–Se at 3.75 Å.", "Weak moments appear on a coarse mesh of k-points, but not on the finest."]}, "run_times": {"relaxation_and_ground_state": ["The learned potential PET-MAD, first guess at the structure, which DFT may not use (3 atoms): 13 s on 4 vCPUs (AMD EPYC).", "r²SCAN+rVV10 single point, 5 runs: from 5 s (3 atoms, 576 k-points, light settings) to 10 s (3 atoms, 576 k-points, spin-polarised, light settings) on 4 vCPUs (AMD EPYC), summing to 43 s.", "r²SCAN+rVV10 single point, 2 runs (6 atoms, 288 k-points, spin-polarised, light settings): 8 to 9 s each on 16 vCPUs (AMD EPYC).", "r²SCAN+rVV10 relaxation, 5 runs (3 atoms): from 16 s (576 k-points, spin-polarised, 7 steps) to 36 s (3,630 k-points, spin-polarised, 6 steps) on 16 vCPUs (AMD EPYC), summing to 2.0 min.", "r²SCAN+rVV10 single point with band energies (3 atoms, 726 k-points, bands at 330 k-points): 13 s on 4 vCPUs (AMD EPYC).", "r²SCAN+rVV10 single point with density of states (3 atoms, 2,304 k-points): 24 s on 4 vCPUs (AMD EPYC).", "r²SCAN+rVV10+SOC single point with density of states (3 atoms, 2,304 k-points): 17 s on 16 vCPUs (AMD EPYC).", "Together these used 48 vCPU-minutes."]}}